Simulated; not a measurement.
{"formula": "MgSe2", "space_group": "Pnnm", "property": "spin–orbit splittings at the band edges", "method": {"name": "r²SCAN with spin–orbit coupling", "program": "dft", "known_error": "In our tests on 11 semiconductors with no atom heavier than tellurium, r²SCAN's split-off energies were typically 5% under the measured ones (in Carrier and Wei, arXiv:cond-mat/0403409), while its gaps are usually too narrow, and its spin splittings have had only one test against measurement (Sakano et al., arXiv:1205.3005)."}, "notes": ["The bands, and so the gap, were made self-consistent with spin–orbit coupling, with no atom moved.", "The crystal has an inversion, which with time reversal keeps every level twofold, so no band's spins are split.", "Coordinates of k are in the reciprocal axes of the conventional cell.", "The remaining notes are on the crystal's structure and ground state.", "The gap in r²SCAN is typically 20 to 30% too narrow, by our tests."], "caution": "The crystal's structure or ground state is in some doubt; see the notes after the results.", "structure": {"cell": {"a": 5.25, "b": 6.49, "c": 4.089}, "sites": [["Mg", "2a", 0, 0, 0], ["Se", "4g", 0.1816, 0.3906, 0]], "relaxed_in": "r²SCAN", "starting_structure": "a calculated one from the Alexandria database"}, "values": {"r²SCAN_gap_without_the_coupling_eV": 1.49, "r²SCAN_gap_with_the_coupling_eV": 1.49, "valence_top_at": "near k = (0, 0.46, 0)", "conduction_bottom_at": "near k = (0.38, 0, 0)", "valence_spin_splitting_meV": 0, "valence_spin_splitting_coefficient_α_eV_Å": 0, "conduction_spin_splitting_meV": 0, "conduction_spin_splitting_coefficient_α_eV_Å": 0}, "ground_state": {"method": "r²SCAN", "program": "dft", "energy_above_hull_meV_per_atom": 40, "magnetic_order": "none"}, "notes_on_the_results": {"notes": ["Without the coupling, neither edge is a threefold level that lies clear of the other bands, so no split-off energy is given.", "The remaining notes are on the crystal's structure and ground state.", "The crystal lies 40 meV per atom above another structure of this formula, one from the Materials Project in space group Pa-3."]}, "run_times": {"this_property": ["r²SCAN+SOC single point with band energies (6 atoms, 72 k-points, with a search for the band edges over many further k-points): 6 s on 16 vCPUs (AMD EPYC)."]}}